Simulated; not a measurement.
{"formula": "Au2ZnAl", "space_group": "C2/m", "property": "plasma frequency and Fermi velocity", "method": {"name": "r²SCAN", "program": "The DFT code and BoltzTraP2 26.3.1", "known_error": "In our tests on 28 metals, its plasma frequencies missed the measured ones by 13% in the median and were mostly too high, most of all in the magnets Fe and FeSn, at 1.7 and 2.6 times the measured."}, "notes": ["BoltzTraP2 interpolated the bands from 1208 irreducible k-points. The sums over the Fermi surface are at 300 K, without spin–orbit coupling. The plasma frequency is Drude's, unscreened. All electrons are taken to have one mean free path λ, which isn't calculated. Correlations that make electrons heavier are left out."], "caution": "The crystal's structure or ground state is in some doubt; see the notes after the results.", "structure": {"cell": {"a": 9.149, "b": 6.087, "c": 4.552, "beta": 93.65}, "sites": [["Au", "8j", 0.1391, 0.2439, 0.2288], ["Zn", "4i", 0.3948, 0, 0.2733], ["Al", "4i", 0.116, 0, 0.7305]], "relaxed_in": "r²SCAN", "starting_structure": "a calculated one from the Alexandria database"}, "values": {"plasma_frequency_eV": 7.7, "rms_fermi_velocity_1e5_m_per_s": 12.6, "resistivity_times_mean_free_path_1e-16_ohm_m2": 10.9, "lowest_plasma_frequency_eV": 7.37, "highest_plasma_frequency_eV": 8.06, "resistivity_times_mean_free_path_along_best_axis_1e-16_ohm_m2": 10.3, "resistivity_times_mean_free_path_along_worst_axis_1e-16_ohm_m2": 11.9}, "ground_state": {"method": "r²SCAN", "program": "dft", "energy_above_hull_meV_per_atom": 60, "magnetic_order": "none"}, "notes_on_the_results": {"notes": ["The plasma frequency is 8.06 eV at 27° from [101], 7.65 at 10° from [10−1] and 7.37 along b, with a root mean square of 7.70. On their own k-mesh, these sums have 0.23 states per eV and atom at the Fermi level.", "The resistivity times λ is 10.3 × 10⁻¹⁶ Ω m² at 20° from the normal to the ab plane, 10.7 at 20° from a and 11.9 along b, with a harmonic mean of 10.9.", "The remaining notes are on the crystal's structure and ground state.", "Another structure of this formula, one from Alexandria in space group P4mm, lies 49 meV per atom below the crystal."]}, "run_times": {"this_property": ["r²SCAN single point with band energies, 5 runs (8 atoms, 392 k-points): from 16 s (bands at 476 k-points) to 27 s (bands at 1,208 k-points) on 16 vCPUs (Intel Xeon), summing to 99 s.", "BoltzTraP2, band interpolation and Boltzmann transport, 3 runs (8 atoms, 6 bands): from 6 s (171 irreducible k-points) to 12 s (1,208 irreducible k-points) on 4 vCPUs (AMD EPYC), summing to 30 s.", "Together these used 28 vCPU-minutes."]}}